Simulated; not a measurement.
{"formula": "LiGa(NH2)4", "space_group": "P2_1/c", "property": "one free layer's structure and bands, and the energy to peel it off the crystal", "method": {"name": "r²SCAN+rVV10, with HSE06 for the gap that is marked so", "program": "dft", "known_error": "In our tests its exfoliation energies lay within the wide scatter of measurements for three crystals and 35% under the one measurement for a fourth, the gaps of 11 monolayers were on average a fifth narrower than tunnelling spectra give on a substrate (which itself narrows them), and the ionisation energies of three dichalcogenides were within 0.15 eV of the usual values on a substrate, so that with the narrow gaps their affinities came out 0.4 to 0.6 eV too large, while wide-gap BN's ionisation energy was 1.5 eV too small. Those tests were all without HSE06."}, "notes": ["The layers touch through hydrogen atoms and may be held by hydrogen bonds, which hold none of the crystals in our tests.", "The layer's values leave out spin–orbit coupling.", "The shortest contact between the crystal's layers is H–H.", "The layer was relaxed with about 14 Å of vacuum between its images, keeping its symmetry, and wasn't tested for distortions or unstable vibrations. Its cell is converged to about 0.3% by its stress, with any steps made between relaxations in fixed cells.", "The space group and the ground state are the bulk crystal's, as are the sizes of the errors in the later notes, though their warnings about the method hold for the layer too.", "The remaining notes are on the crystal's structure and ground state.", "The gap in r²SCAN+rVV10 is typically 20 to 30% too narrow, by our tests."], "caution": "Some of these results are doubtful; see the notes after them.", "structure": {"free_layer": {"layer_group_in_its_standard_setting": "p11a", "cell": {"a": 5.683, "b": 6.779, "gamma": 92.37}, "columns": ["element", "x", "y", "height_Å"], "atoms": [["Li", 0.8645, 0.0068, -0.86], ["Li", 0.3645, 0.5068, 0.86], ["Ga", 0.8647, 0.5252, -1.058], ["Ga", 0.3647, 0.0252, 1.058], ["N", 0.762, 0.7582, -1.969], ["N", 0.7668, 0.2716, -1.764], ["N", 0.2042, 0.5402, -1.024], ["N", 0.2293, 0.0451, -0.689], ["N", 0.7293, 0.5451, 0.689], ["N", 0.7042, 0.0402, 1.024], ["N", 0.2668, 0.7716, 1.764], ["N", 0.262, 0.2582, 1.969], ["H", 0.848, 0.7753, -2.856], ["H", 0.8011, 0.2621, -2.758], ["H", 0.5893, 0.7413, -2.225], ["H", 0.2737, 0.4862, -1.88], ["H", 0.5886, 0.2562, -1.687], ["H", 0.3365, 0.9924, -1.407], ["H", 0.2509, 0.6868, -1.03], ["H", 0.2206, 0.192, -0.889], ["H", 0.7206, 0.692, 0.889], ["H", 0.7509, 0.1868, 1.03], ["H", 0.8365, 0.4924, 1.407], ["H", 0.0886, 0.7562, 1.687], ["H", 0.7737, 0.9861, 1.88], ["H", 0.0893, 0.2413, 2.225], ["H", 0.3011, 0.7621, 2.758], ["H", 0.348, 0.2753, 2.856]], "relaxed_in": "r²SCAN+rVV10"}, "bulk_crystal": {"cell": {"a": 5.716, "b": 12.02, "c": 8.6, "beta": 128.2}, "sites": [["Li", "4e", 0.139, 0.1776, 0.0047], ["Ga", "4e", 0.3417, 0.6612, 0.9752], ["N", "4e", 0.0096, 0.5845, 0.744], ["N", "4e", 0.1815, 0.6941, 0.453], ["N", "4e", 0.3352, 0.1671, 0.5393], ["N", "4e", 0.4967, 0.6043, 0.2314], ["H", "4e", 0.0277, 0.6792, 0.305], ["H", "4e", 0.0682, 0.5116, 0.7163], ["H", "4e", 0.1454, 0.0629, 0.739], ["H", "4e", 0.2146, 0.0954, 0.4885], ["H", "4e", 0.3351, 0.6325, 0.5041], ["H", "4e", 0.3411, 0.6179, 0.2515], ["H", "4e", 0.4787, 0.0203, 0.2632], ["H", "4e", 0.428, 0.1707, 0.6854]], "relaxed_in": "r²SCAN+rVV10", "starting_structure": "a calculated one from the Materials Project"}}, "values": {"exfoliation_energy_meV_per_Å2": 16.8, "exfoliation_energy_meV_per_atom": 23, "layer_band_gap_eV": 3.79, "layer_gap_is_direct": true, "layer_valence_top_at": "Γ", "layer_conduction_bottom_at": "Γ", "layer_band_gap_hse06_eV": 4.53, "layer_ionisation_energy_eV": 4.91, "layer_electron_affinity_eV": 1.12, "layer_magnetic_order": "none", "layer_thickness_between_outermost_nuclei_Å": 5.71, "layer_strain_when_freed_percent": {"least": -1.1, "greatest": 0.8}, "layer_spacing_in_the_crystal_Å": 6.01, "shortest_contact_between_layers_Å": 2.16}, "ground_state": {"method": "r²SCAN+rVV10", "program": "dft", "energy_above_hull_meV_per_atom": 0, "magnetic_order": "none"}, "notes_on_the_results": {"notes": ["Where the edges lie is less sure than the gap, since other valleys may come close.", "In HSE06, by the DFT code, at the same positions and without spin–orbit coupling, the layer's gap is 4.53 eV, direct or nearly so. The crystal's gap in HSE06 is 4.80 eV.", "The lowest empty level lies so near the vacuum's that it may be a diffuse state, which spreads out from the layer's faces. Its depth, and so the gap and the affinity, can depend much on the functional."]}, "run_times": {"this_property": ["r²SCAN+rVV10 single point, 8 runs: from 8 s to 15 s (both of those: 56 atoms, 48 k-points) on 16 vCPUs (AMD EPYC), summing to 90 s.", "r²SCAN+rVV10 relaxation in a fixed cell, 7 runs: from 13 s (28 atoms, 16 k-points, cell with vacuum, 5 steps) to 21 s (56 atoms, 48 k-points, 6 steps) on 16 vCPUs (AMD EPYC), summing to 1.7 min.", "r²SCAN+rVV10 single point with band energies, 2 runs (28 atoms, 16 k-points, cell with vacuum): 15 s (bands at 20 k-points) and 20 s (bands at 44 k-points) on 16 vCPUs (AMD EPYC).", "HSE06 single point with band energies (28 atoms, 10 k-points, bands at 2 k-points, cell with vacuum): 18 s on 32 vCPUs (AMD EPYC).", "HSE06 single point (56 atoms, 12 k-points): 15 s on 16 vCPUs (AMD EPYC).", "Together these used 74 vCPU-minutes."]}}